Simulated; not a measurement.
{"formula": "La2O2Te", "space_group": "I4/mmm", "property": "an insulator's optical gap, which is its quasiparticle gap less the exciton's binding", "method": {"name": "G₀W₀ with the Bethe–Salpeter equation, starting from the crystal as relaxed in r²SCAN", "program": "dft", "as_run": ["Optical gap by G₀W₀ and the Bethe–Salpeter equation, in the DFT code, from r²SCAN's states on its structure from r²SCAN. Spin–orbit coupling, phonons and the ions' screening are left out. G₀W₀'s gap includes the effect of the self-energy's off-diagonal terms."], "by_quantity": ["optical gap: G₀W₀ and the Bethe–Salpeter equation, for the lowest exciton, which may be dark or indirect; estimated for the indirect exciton, with the direct one at 3.25 eV"], "in_general": "The lowest singlet exciton's binding energy is taken off G₀W₀'s gap from r²SCAN. Spin–orbit coupling, phonons and the ions' screening are left out. The result missed 45 measured optical gaps above 3 eV by 0.4 eV on average, against HSE06's 0.8. It averaged 0.3 eV too low above 5 eV. Those tests extrapolated the basis, where this calculation takes the DFT code's correction for it, and their errors needn't hold where compact d or f levels form a band edge. None of these tests had the self-energy's off-diagonal terms. The DFT code calculates the quasiparticle levels and solves the equation. Our own scripts extrapolate both in k-points, apply the DFT code's correction for the incomplete basis and the effect of its off-diagonal terms, subtract the binding from the gap, and use the Wannier–Mott formula for an exciton that is too wide.", "caveats": ["No parameter was fitted to measurement, but r²SCAN is G₀W₀'s usual start here because it came nearest to measured gaps in tests, which may have included this crystal."]}, "caution": "Some of these results are doubtful; see the notes after them.", "values": {"optical_gap_by_G₀W₀_and_the_Bethe–Salpeter_equation_in_eV": "2.96 (estimated for the indirect exciton, with the direct one at 3.25 eV)", "energy_of_the_lowest_direct_exciton_by_G₀W₀_and_the_Bethe–Salpeter_equation_in_eV": 3.25, "excess_of_the_least_direct_gap_over_the_band_gap_by_G₀W₀_before_the_exciton_in_eV": 0.29, "binding_energy_of_the_exciton_that_the_optical_gap_counts_in_eV": 0.29, "band_gap_by_G₀W₀_before_the_exciton_in_eV": 3.25, "is_found_to_have_a_dark_or_weak_lowest_exciton_with_no_bright_line_within_0.4_eV_(counted_as_no_if_its_brightness_isn't_calculated)": false}, "structure": {"cell": {"a": 4.131, "c": 13.159}, "sites": [["La", "4e", 0, 0, 0.3409], ["O", "4d", 0, 0.5, 0.25], ["Te", "2a", 0, 0, 0]], "relaxed_in": "r²SCAN", "starting_structure": "a measured one from the Crystallography Open Database"}, "notes_on_the_results": {"notes": ["Optical gap by G₀W₀ and the Bethe–Salpeter equation, in the DFT code, from r²SCAN's states on its structure from r²SCAN. Spin–orbit coupling, phonons and the ions' screening are left out. G₀W₀'s gap includes the effect of the self-energy's off-diagonal terms.", "Band gap by G₀W₀: 3.25 eV, indirect, from a point near k = (0.33, 0, 0) to a point near k = (0.4, 0.4, 1). The least direct gap is 3.54 eV, at the zone-boundary point k = (0, 0, 1). In r²SCAN the conduction-band bottom is at the zone-boundary point k = (0, 0, 1), where G₀W₀'s band is too near its own bottom to tell which is lower. Here k is in the reciprocal axes of the conventional cell. The band gap includes +0.10 eV from the DFT code's correction for its incomplete basis, and 0.00 eV from the self-energy's off-diagonal terms, which let the bands mix. The Bethe–Salpeter equation is solved without either, and the binding energy is then adjusted by a rough estimate of their effect.", "On r²SCAN's bands, all moved by one shift, the equation binds the lowest singlet exciton by 0.30 eV below the least direct gap, with an electronic permittivity of 5.56 in the random-phase approximation, after numerical corrections to the 0.31 and 0.29 eV that meshes of 200 and 576 k-points give. G₀W₀'s own levels, by a run on a coarse mesh, change that, but the rough adjustment for the basis and the mixing takes their change back.", "The lowest singlet (2 states alike) is bright.", "Optical gap: 2.96 eV, with a numerical error of about 0.28 eV. That error's share from the basis isn't measured for this crystal, but is taken as 40% of G₀W₀'s correction for it, and at least 0.25 eV. The optical gap is an estimate of the indirect exciton's energy. Only the direct exciton is calculated, which lies at 3.25 eV, and the indirect one is taken to be bound as strongly. Light makes an indirect exciton only with a phonon, so absorption begins weakly.", "r²SCAN can mix the empty f levels of La with the d levels, which the off-diagonal terms can undo. Any remark on the bands' order is for the states before they mix.", "The compact f levels of La converge very slowly with the basis in GW, so where they form a band edge, the gap rests on the DFT code's correction for that basis, and may be off by a few tenths of an eV. Spin–orbit coupling narrows r²SCAN's gap by 0.19 eV, which isn't included.", "The self-energy's off-diagonal terms, which G₀W₀ usually leaves out, are included here. On their run's k-mesh, the off-diagonal terms narrow G₀W₀'s least direct gap by 0.23 eV."], "on_the_method": {"caveats": ["The optical gap is an estimate of the indirect exciton's energy.", "The compact f levels of La converge very slowly with the basis in GW, so where they form a band edge, the gap rests on the DFT code's correction for that basis, and may be off by a few tenths of an eV.", "The self-energy's off-diagonal terms, which G₀W₀ usually leaves out, are included here."], "uncertainty_of_the_calculation": {"optical gap": "0.28 eV"}}}, "run_times": {"this_calculation": ["G₀W₀@r²SCAN quasiparticle energies with their ground state, 2 runs (5 atoms, 280 bands, 100 eV screening cutoff): 34 s (32 k-points) and 75 s (72 k-points) on 4 vCPUs (Intel Xeon).", "G₀W₀@r²SCAN quasiparticle energies without the basis correction, with their ground state (5 atoms, 72 k-points, 280 bands, 100 eV screening cutoff): 42 s on 4 vCPUs (Intel Xeon).", "G₀W₀@r²SCAN quasiparticle energies with the basis correction, with their ground state (5 atoms, 72 k-points, 210 bands, 100 eV screening cutoff): 44 s on 4 vCPUs (Intel Xeon).", "G₀W₀@r²SCAN quasiparticle energies with the basis correction and off-diagonal terms, with their ground state (5 atoms, 72 k-points, 246 bands, 100 eV screening cutoff): 91 s on 4 vCPUs (Intel Xeon).", "r²SCAN single point with band energies, 3 runs (5 atoms): from 7 s (400 k-points, bands at 53 k-points) to 13 s (100 k-points, bands at 10 k-points) on 4 vCPUs, summing to 31 s.", "r²SCAN DFPT permittivity and Born charges with their ground state (5 atoms, 243 k-points, 400-point k-mesh for the field's response in a reduced basis, 1,176-point k-mesh for the sum of the electric susceptibility): 2.0 min on 4 vCPUs (AMD EPYC).", "BSE@r²SCAN singlet and triplet excitons with their ground state and RPA screening, 5 runs (5 atoms): from 10 s (75 k-points, 3 valence and 11 conduction bands, 90 empty bands in the screening, 50 eV screening cutoff) to 4.8 min (576 k-points, 3 valence and 11 conduction bands, 90 empty bands in the screening, 50 eV screening cutoff) on 16 vCPUs (Intel Xeon), summing to 8.0 min.", "BSE@G₀W₀@r²SCAN singlet exciton with its quasiparticle energies and ground state (5 atoms, 200 k-points, 3 valence and 11 conduction bands, 255 empty bands in the screening, 100 eV screening cutoff): 26 min on 16 vCPUs (Intel Xeon).", "r²SCAN+SOC single point with band energies (5 atoms, 100 k-points, with a search for the band edges over many further k-points): 7 s on 16 vCPUs (Intel Xeon).", "Together these used 9.6 vCPU-hours."]}}